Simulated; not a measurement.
{"material": "amorphous In₄₀Zn₄₀Ga₁₀Sn₁₀ oxide", "nominal_atomic_percent": {"Ga": 4.26, "In": 17.02, "O": 57.45, "Sn": 4.26, "Zn": 17.02}, "how_its_cells_were_made": "The learned potential PET-MAD-S 1.6 cooled 6 melts of about 101 atoms (starting temperature 2800 to 3200 K) at 61 to 71 K/ps, with its pressure corrected to DFT's, to 45% of their starting temperature, and then to 300 K in a few ps. VASP, in r²SCAN+rVV10 without spin, then relaxed each glass's atoms and volume at 0 K. Springs kept the hot anions from pairing. So fast a quench leaves more disorder than a real glass has, and the composition may really crystallise or unmix.", "cell": "Number 4 of 6. One cell's values scatter about the glass's.", "atoms_in_the_cell": {"Ga": 4, "In": 18, "O": 59, "Sn": 4, "Zn": 18}, "structure": {"method": "A learned potential's quench, last relaxed in r²SCAN+rVV10 by our DFT code.", "cubic_cell_side_angstrom": 10.828, "positions_angstrom": {"Ga": [[6.08, 2.01, 3.98], [9.27, 4.36, 4.84], [8.85, 4.6, 7.97], [2.59, 7.03, 3.92]], "In": [[1.33, 6.6, 0.96], [4.3, 7.08, 6.65], [1.82, 4.41, 5.58], [3.39, 3.74, 2.64], [2.71, 1.06, 4.87], [6.33, 10.37, 1.91], [7.7, 1.88, 7.02], [9.19, 1.69, 2.2], [9.64, 4.5, 0.44], [4.18, 0.9, 10.71], [10.19, 10.01, 7.38], [6.13, 4.79, 5.96], [7.6, 10.38, 9.91], [8.65, 9.81, 4.5], [6.11, 5.56, 9.37], [3.89, 3.19, 7.86], [5.6, 9.94, 5.1], [0.16, 6.92, 6.59]], "O": [[9.29, 3.49, 6.52], [2.38, 10.09, 3.82], [6.28, 0.93, 0.38], [7.81, 5.47, 4.81], [4.24, 9.33, 6.52], [3.31, 7.72, 8.34], [3.79, 7.81, 2.79], [7.34, 8.56, 5.61], [2.1, 2.28, 3.29], [5.49, 7.11, 10.68], [3.17, 5.37, 1.22], [9.18, 0.52, 6.06], [2.11, 2.72, 8.85], [10.54, 5.65, 1.84], [4.01, 4.51, 6.27], [6.39, 0.25, 6.7], [10.7, 5.57, 4.91], [8.75, 7.93, 3.25], [4.35, 10.13, 1.22], [10.63, 8.44, 0.11], [7.04, 4.12, 7.95], [0.21, 0.32, 9.0], [6.66, 2.83, 5.49], [5.41, 3.45, 3.06], [3.0, 10.54, 9.18], [0.8, 5.77, 9.97], [5.05, 1.81, 8.95], [3.6, 1.32, 6.77], [6.53, 6.22, 2.23], [8.3, 6.06, 10.32], [3.98, 5.0, 9.01], [1.17, 7.81, 2.88], [7.42, 0.8, 3.32], [9.13, 0.38, 0.51], [0.69, 8.5, 8.25], [5.82, 4.06, 10.81], [7.65, 9.1, 0.81], [9.64, 2.85, 3.89], [6.19, 8.98, 3.4], [4.74, 0.76, 4.11], [8.1, 3.26, 1.19], [8.66, 9.04, 8.57], [3.26, 2.51, 0.8], [9.77, 3.7, 9.29], [2.55, 5.21, 3.87], [8.09, 1.47, 9.02], [2.53, 8.27, 0.19], [10.72, 2.58, 0.83], [1.27, 5.3, 7.37], [5.3, 6.53, 4.89], [1.31, 2.45, 5.95], [1.29, 10.61, 6.34], [5.66, 9.75, 9.23], [2.28, 7.4, 5.71], [9.25, 6.41, 7.71], [10.27, 8.67, 5.62], [6.17, 6.62, 7.54], [1.56, 10.68, 0.93], [10.09, 10.51, 3.15]], "Sn": [[2.72, 9.36, 2.01], [1.23, 9.62, 10.0], [7.0, 7.18, 3.97], [4.76, 0.05, 7.86]], "Zn": [[10.39, 1.91, 5.42], [3.79, 4.08, 10.66], [4.34, 8.44, 9.87], [6.94, 2.53, 10.32], [9.6, 9.49, 1.43], [10.27, 6.78, 3.35], [2.36, 6.17, 8.86], [9.95, 1.64, 10.03], [4.67, 6.63, 1.54], [7.66, 7.83, 7.4], [1.67, 1.19, 7.76], [9.67, 7.38, 9.55], [7.34, 7.24, 0.71], [6.6, 4.3, 1.79], [0.65, 9.58, 4.37], [0.82, 4.06, 8.92], [1.49, 1.77, 1.48], [2.3, 9.05, 7.02]]}}, "density": {"method": "The volume that VASP's r²SCAN+rVV10 gave after the learned potential's quench.", "known_error": "It was 4% from the measured density (root mean square) in 45 oxide glasses and dense films.", "g_per_cm3": 6.46}, "thermal_conductivity": {"method": "Calculated by the harmonic theory of Allen and Feldman, in r²SCAN+rVV10 without spin, by our plane-wave PAW DFT code. That relaxed the cell's atoms again at its volume, to 0.003 eV/Å, and found its force constants by perturbation theory, at 500 eV and Γ. They were interpolated to 4×4×4 wavevectors, with the long-ranged forces of the Born charges. A mode's diffusivity sums its couplings to the others by the heat flux, and we gave that sum's delta function a Gaussian's standard deviation of 0.94 meV, which is four spacings of the lower half of the modes. The modes have Bose–Einstein statistics, and the structure is frozen at every temperature. Anharmonicity, the long free paths of sound waves, any electrons' heat and a film's interfaces are left out.", "known_error": "It usually reads low, and it failed its check on films. For about 55 bulk oxide glasses at room temperature, it gave a median 0.8 of the measured value, and 0.65 to 1.1 for eight in ten. About a quarter of those were measured as diffusivities, which we multiplied by our own heat capacities. For 19 oxide and nitride films the median was 0.8 too, but that range was 0.5 to 1.6, and it predicted the changes between one laboratory's films no better than assuming none. In–Zn and In–Ga–Zn oxides read 0.45 to 0.75, and no oxide of Hf or Zr could be checked. Other temperatures are nearly unchecked, and the cold values can be much lower still, as Si₃N₄'s was at 100 K.", "cautions": ["Some of these results are doubtful; see the notes after them."], "at_300_k_w_per_m_k": 0.794, "along_x_y_and_z_at_300_k_w_per_m_k": [0.748, 0.816, 0.817], "by_temperature_w_per_m_k": {"100 K": 0.464, "150 K": 0.6, "200 K": 0.691, "250 K": 0.752, "300 K": 0.794, "400 K": 0.843, "500 K": 0.87, "600 K": 0.886}, "notes_on_the_results": {"cautions": ["In this cell, the Bragg reflections are near or over our limit for a glass, so there may be some crystalline order."]}}, "dielectric_response": {"method": "Perturbation theory in r²SCAN+rVV10 by our DFT code, on a shifted 2×2×2 mesh, with the ions' part from the harmonic modes at Γ. One soft mode can dominate that part in a cell.", "known_error": "These weren't themselves checked against measurements. In 356 oxide cells both constants were a median 2% above those of a method in VASP, whose static constant erred by about 25% against measured oxides. That one was 1.6 to 1.8 times too high for five of nine films with much La or Zr, and only 0.4 to 0.6 of the four highest measured constants, those of Nb₂O₅, SrTa₂O₆, LaLuO₃ and a bismuth borate.", "electronic_dielectric_constant": 4.38, "static_dielectric_constant": 16.1, "mean_born_charges_e": {"Ga": 2.88, "In": 3.25, "O": -2.12, "Sn": 4.02, "Zn": 2.18}}, "run_times": ["r²SCAN+rVV10 relaxation, perturbation theory with a field and Allen–Feldman sums in our DFT code (103 atoms): 713 s on 16 vCPUs (AMD EPYC)."]}